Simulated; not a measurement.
{"property": "core-level binding energies and their shifts (XPS)", "surface": "hydroxylated monoclinic ZrO₂(-111), with 4.5 bridging OH per nm²", "species": "SiH2I2 (diiodosilane), adsorbed whole. Its Si is bonded to 2 O of the surface; 1 of its I is bonded to 1 Zr of the surface; 1 of its H is bonded to 1 Zr of the surface. It accepts 2 hydrogen bonds. Within the slab 1 Zr–O bond opened.", "structure_from": "r²SCAN+rVV10 in our DFT code relaxed it, after a search with a learned potential. It's the lowest structure found in which the adsorbate stays whole, but the search also met a lower product of a reaction. In that functional it lies at -2.02 eV from the clean slab and the free adsorbate.", "series": ["Core levels after adsorption of the disubstituted silanes, SiH2X2, on hydroxylated monoclinic ZrO₂(-111), with 4.5 bridging OH per nm², changing the group X", "Core levels after adsorption of SiH2I2 on hydroxylated crystalline oxides, changing the oxide", "Core levels after adsorption of SiH2I2 on monoclinic ZrO₂(-111), changing how the surface is ended"], "slab": "The slab was cut from the bulk crystal, with 3 trilayers, of which the lowest is held. Water was split on it, at places that were sought with the learned potential PET-MAD and ranked in r²SCAN+rVV10. Its back has the same ending, which is held too. Here its cell has 14 H, 78 O, 36 Zr, Si and 2 I in all, on 1.33 nm², which makes 0.75 of the added species per nm². Every OH bridges two Zr, whereas half of those on the like face of HfO₂ are terminal, so the two differ in their sites as well as their cation.", "definition": "A binding energy is the energy that takes one electron out of that atom's core shell, with the other electrons relaxed and the nuclei held, as in the main line of an X-ray photoelectron spectrum (XPS). It counts from the clean face's vacuum level, with the substrate's own lines held where they are on the clean face, as spectra are aligned in practice. A measured spectrum counts from the sample's Fermi level, and so lies several eV lower, so it's the distances between the lines here, the substrate's included, that compare with one. A shift is this line less the other, so that a positive one is a higher binding energy. Its initial-state part is the change in the depth of the shell's Kohn–Sham level without a hole, and its final-state part is the rest, which is negative where the hole is better screened. Satellites, multiplets and vibrations are left out.", "method": "Plane-wave PAW DFT in VASP 6.6.1, in r²SCAN, HSE06 and PBEsol, all on that one structure, with a cutoff of 450 eV, real-space projectors, Gaussian smearing of 0.05 eV, the Γ point, and the Coulomb kernel cut off across the vacuum. The PAW files are H, O, Zr_sv, Si_GW and I. Each energy is the difference of two self-consistent total energies, with and without the hole (ΔSCF). The hole is spherical and has no spin, and the rest of the core is frozen. The runs have no spin. The electron leaves the slab. Our own classical correction turns the thin slab, with a hole in every cell, into a thick solid with one hole. It treats the hole as a charge in a layered dielectric (after Komsa and Pasquarello, Phys. Rev. Lett. 110, 095505, 2013), whose permittivity is the slab's own answer to a field in r²SCAN. With a hole the bands' fillings are held, with few or no empty bands, so VASP's warnings of too few bands and of their order are expected. The energy is minimised until a step gains under 3 meV, or for at most 16 steps (twice, if those still gain over 30), in PBEsol from the ground state's orbitals, and then in each other functional from the last one's. That aims at the state which grows out of the ground state, though where the hole pulls an empty level down, electrons can drift into it. Charges are Bader's, from critic2, and count the hole's own. They're only a rough guide to a shift, since a hole makes its atom's basin swell, and the border between two atoms of one element moves easily. So a species' gain of Bader electrons overstates what the hole draws from the slab, most of all where its atom is bonded to the surface. A bond here is a distance within about 0.4 Å of the sum of two covalent radii.", "scale": "The calculation gives only differences, so each functional is made to match one measured line of each element, which no shift depends on: Si 2p3/2 at 107.1 eV in SiH4 gas (our estimate from the 107.3 eV that Ozaki et al., 2016 give for Si 2p, which we take for the doublet's centre); I 3d5/2 at 627.56 eV in HI gas (as given by Beach, 1985); Zr 3d5/2 at 178.8 eV from the Fermi level in zirconium (as given by the X-Ray Data Booklet), with HSE06 made to match r²SCAN on ZrCl4 gas instead; O 1s at 539.9 eV in H2O gas (as given by Ozaki et al., 2016). ", "known_errors": "Our lab check was on OH, water and small molecules on oxides, half of them on TiO₂. r²SCAN missed 14 measured shifts between two lines of one element in one sample by 0.30 eV on average, or 11% of their mean size (HSE06 by 0.31 eV and PBEsol by 0.29 eV), and by 1.1 at most, and had the right sign in 14 of the 14 of 0.2 eV or more. It missed 4 distances between lines of unlike elements by 0.34 eV on average, or 0.16% (HSE06 by 0.26 eV and PBEsol by 0.53 eV), and by 0.5 at most. That met our own marks. It had no case like this one, with such a species on this sort of substrate, so these values' errors may be larger. A transition metal's own line in a compound is less sure: r²SCAN missed 6 measured shifts of Ti, Cr, Fe and Co between gases by 0.45 eV on average, or 18% (HSE06 by 0.30 eV). The scale of Zr is set in a metallic crystal, and carries over to other materials less well. On such scales r²SCAN's binding energies of gases were off from measurements by -0.1 to +0.1 eV for Sn, -1.2 to -0.3 eV for Ti, -1.1 to -0.3 eV for Cr, +0.3 to +0.4 eV for Fe and +0.2 to +0.9 eV for Co (at most 0.3%), and no other element was tested. A distance between such a line and another element's has that error too, and shifts between like compounds should be surer. On the molecules by which we chose the PAW files, r²SCAN's shifts differed on average from those of all-electron PySCF, whose whole core relaxes, by 0.18 eV for Si (7%; 6 molecules; 0.11 eV in the final-state part alone), 0.05 eV for I (1%; 3 molecules; 0.32 eV in the final-state part alone), 0.05 eV for Zr (2%; 4 molecules; 0.05 eV in the final-state part alone) and 0.03 eV for O (2%; 8 molecules; 0.05 eV in the final-state part alone). In tests on a few insulators and semiconductors, a line moved by 0.03 eV on average and 0.16 at most with the holes twice as far apart, at the same coverage (21 holes, in PBEsol); by 0.03 eV on average and 0.10 at most with a thicker slab (9 holes, in PBEsol); by 0.01 eV on average and 0.08 at most with a finer k-mesh (15 holes, in PBEsol); by 0.03 eV on average and 0.13 at most with a cutoff of 600 eV and exact projectors (9 holes, in r²SCAN). Between our thin slabs of one compound, the distance of the substrate's own lines from each other varies by up to about 0.4 eV (0.7 in SrTiO₃). No shift of a surface species from a free molecule was checked against measurements, and such a one also has the error of the face's vacuum level. The lines are for this coverage, and include the field of the species in the other cells. In three PBEsol tests outside metals, a quarter of the coverage moved a line by 0.14 to 0.37 eV, or 14 to 27% of the species' change to the vacuum level. A line also depends on its structure: bonds 0.02 Å shorter moved one molecule's Hf 4f by 0.22 eV.", "substrate": {"about": "Its own lines are of a hole on one atom near the clean slab's middle, which is only 5 Å under its outermost atoms, moved by their initial-state shifts to the mean of that element's atoms there.", "binding_energy_eV": {"Zr 3d5/2": {"r²SCAN": 186.1, "HSE06": 186.12, "PBEsol": 185.78}, "O 1s": {"r²SCAN": 534.66, "HSE06": 534.63, "PBEsol": 534.83}}, "standard_deviation_of_those_atoms'_levels_in_r²SCAN_eV": {"Zr": 0.05, "O": 0.22}, "electronic_permittivity_in_the_slab's_middle_in_r²SCAN": 4.9, "change_of_the_vacuum_level_from_the_clean_face's_in_r²SCAN_eV": 1.29}, "lines": [{"line": "Si 2p3/2", "atom": "Si1", "which_is": "Si in SiH2I2, bonded to 2 H and 2 I, and to 2 O of the surface", "atoms_like_it_with_itself": 1, "bond_lengths_ang": {"H": [1.51, 1.56], "I": [2.6, 2.8], "surface O": [1.78, 1.79]}, "height_over_the_clean_face's_outermost_heavy_atom_ang": 0.8, "binding_energy_eV": {"r²SCAN": 105.97, "HSE06": 106.1, "PBEsol": 105.87}, "shifts": [{"from": "free SiH2I2's Si bonded to 2 H and 2 I", "eV": {"r²SCAN": -2.05, "HSE06": -1.97, "PBEsol": -2.1}, "initial-state_part_in_r²SCAN_eV": -0.78, "final-state_part_in_r²SCAN_eV": -1.27}], "in_r²SCAN": {"bader_charge_without_and_with_the_hole_e": [2.65, 1.91], "species'_gain_of_bader_electrons_with_the_hole": 0.39, "correction_for_the_hole's_images_already_included_eV": 2.64}}, {"line": "I 3d5/2", "atom": "I2", "which_is": "I in SiH2I2, bonded to Si, and to Zr of the surface", "atoms_like_it_with_itself": 1, "bond_lengths_ang": {"Si": [2.8], "surface Zr": [3.25]}, "hydrogen_bonds": ["accepted from O, 2.59 Å from the H", "accepted from O, 2.86 Å from the H"], "height_over_the_clean_face's_outermost_heavy_atom_ang": 1.5, "binding_energy_eV": {"r²SCAN": 623.59, "HSE06": 623.6, "PBEsol": 623.71}, "shifts": [{"from": "free SiH2I2's I bonded to Si", "eV": {"r²SCAN": -3.04, "HSE06": -3.04, "PBEsol": -2.94}, "initial-state_part_in_r²SCAN_eV": -1.52, "final-state_part_in_r²SCAN_eV": -1.52}], "in_r²SCAN": {"bader_charge_without_and_with_the_hole_e": [-0.58, 0.07], "species'_gain_of_bader_electrons_with_the_hole": 0.22, "correction_for_the_hole's_images_already_included_eV": 2.64}}, {"line": "I 3d5/2", "atom": "I3", "which_is": "I in SiH2I2, bonded to Si", "atoms_like_it_with_itself": 1, "bond_lengths_ang": {"Si": [2.6]}, "height_over_the_clean_face's_outermost_heavy_atom_ang": 3.2, "binding_energy_eV": {"r²SCAN": 623.27, "HSE06": 623.29, "PBEsol": 623.37}, "shifts": [{"from": "free SiH2I2's I bonded to Si", "eV": {"r²SCAN": -3.37, "HSE06": -3.36, "PBEsol": -3.28}, "initial-state_part_in_r²SCAN_eV": -2.09, "final-state_part_in_r²SCAN_eV": -1.28}], "in_r²SCAN": {"bader_charge_without_and_with_the_hole_e": [-0.59, 0.1], "species'_gain_of_bader_electrons_with_the_hole": 0.19, "correction_for_the_hole's_images_already_included_eV": 2.86}}, {"line": "Zr 3d5/2", "atom": "Zr4", "which_is": "surface Zr bonded to 6 O, and to I of the species", "atoms_like_it_with_itself": 1, "bond_lengths_ang": {"O": [2.04, 2.07, 2.07, 2.16, 2.26, 2.31], "species I": [3.25]}, "height_over_the_clean_face's_outermost_heavy_atom_ang": -1.5, "binding_energy_eV": {"r²SCAN": 186.16, "HSE06": 186.19, "PBEsol": 185.84}, "shifts": [{"from": "the substrate's own line", "eV": {"r²SCAN": 0.06, "HSE06": 0.06, "PBEsol": 0.06}, "initial-state_part_in_r²SCAN_eV": 0.09, "final-state_part_in_r²SCAN_eV": -0.03}], "in_r²SCAN": {"bader_charge_without_and_with_the_hole_e": [2.62, 2.63], "correction_for_the_hole's_images_already_included_eV": 2.37}}, {"line": "O 1s", "atom": "O5", "which_is": "surface O bonded to 3 Zr, and to Si of the species", "atoms_like_it_with_itself": 1, "bond_lengths_ang": {"Zr": [2.26, 2.28, 2.36], "species Si": [1.79]}, "height_over_the_clean_face's_outermost_heavy_atom_ang": -0.9, "binding_energy_eV": {"r²SCAN": 535.12, "HSE06": 535.14, "PBEsol": 535.25}, "shifts": [{"from": "the substrate's own line", "eV": {"r²SCAN": 0.46, "HSE06": 0.51, "PBEsol": 0.42}, "initial-state_part_in_r²SCAN_eV": 0.25, "final-state_part_in_r²SCAN_eV": 0.21}], "in_r²SCAN": {"bader_charge_without_and_with_the_hole_e": [-1.49, -0.91], "correction_for_the_hole's_images_already_included_eV": 2.46}}, {"line": "Zr 3d5/2", "atom": "Zr6", "which_is": "surface Zr bonded to 6 O and H", "atoms_like_it_with_itself": 1, "bond_lengths_ang": {"O": [2.03, 2.09, 2.16, 2.18, 2.2, 2.36], "H": [2.21]}, "height_over_the_clean_face's_outermost_heavy_atom_ang": -1.3, "binding_energy_eV": {"r²SCAN": 186.27, "HSE06": 186.33, "PBEsol": 185.91}, "shifts": [{"from": "the substrate's own line", "eV": {"r²SCAN": 0.16, "HSE06": 0.21, "PBEsol": 0.13}, "initial-state_part_in_r²SCAN_eV": 0.26, "final-state_part_in_r²SCAN_eV": -0.1}], "in_r²SCAN": {"bader_charge_without_and_with_the_hole_e": [2.63, 2.62], "correction_for_the_hole's_images_already_included_eV": 2.43}}, {"line": "O 1s", "atom": "O7", "which_is": "surface O bonded to H and Zr, and to Si of the species", "atoms_like_it_with_itself": 1, "bond_lengths_ang": {"H": [0.97], "Zr": [2.21], "species Si": [1.78]}, "height_over_the_clean_face's_outermost_heavy_atom_ang": 0.1, "binding_energy_eV": {"r²SCAN": 536.85, "HSE06": 536.84, "PBEsol": 536.84}, "shifts": [{"from": "the substrate's own line", "eV": {"r²SCAN": 2.19, "HSE06": 2.2, "PBEsol": 2.01}, "initial-state_part_in_r²SCAN_eV": 1.06, "final-state_part_in_r²SCAN_eV": 1.13}], "in_r²SCAN": {"bader_charge_without_and_with_the_hole_e": [-1.45, -0.91], "correction_for_the_hole's_images_already_included_eV": 2.57}}], "agreement_of_the_functionals": {"shifts_whose_sign_they_agree_on": 6, "shifts_whose_sign_they_disagree_on": 0, "other_shifts_within_0.1_eV_of_zero_in_one_or_more": 1, "their_mean_span": "0.10 eV, or 6% of the shifts' mean size"}, "clean_face's_top_atoms'_binding_energies_in_r²SCAN_eV": ["O bonded to H and 2 Zr, 0.0 Å deep: 535.68", "O bonded to H and 2 Zr, 0.3 Å deep: 536.22", "Zr bonded to 7 O, 1.2 Å deep: 186.55", "O bonded to 3 Zr, 1.2 Å deep: 534.07", "Zr bonded to 6 O, 1.7 Å deep: 185.88", "O bonded to 4 Zr, 2.6 Å deep: 534.58", "Zr bonded to 7 O, 2.0 Å deep: 186.24", "O bonded to 3 Zr, 1.8 Å deep: 534.34", "O bonded to 3 Zr, 2.8 Å deep: 534.17"], "structure": {"about": "In Å, with z along the outward normal. The atoms with lines are numbered, and the rest of the species and the slab's nearest atoms follow.", "cell_ang": [[11.97, 0.0, 0.0], [-4.981, 11.115, 0.0], [0.0, 0.0, 24.0]], "atoms": ["Si1 0.00 0.00 0.00", "I2 1.91 -1.92 0.72", "I3 -0.56 0.76 2.42", "Zr4 1.02 -2.41 -2.36", "O5 0.43 -0.34 -1.71", "Zr6 1.54 1.71 -2.09", "O7 -1.20 1.11 -0.69", "H 1.12 1.10 -0.01", "H -0.94 -1.18 0.09", "H -1.77 1.54 -0.04", "O 2.51 0.88 -3.67", "O 0.96 -2.78 -4.37", "O 2.97 -1.77 -2.65", "O -0.27 -3.91 -1.75", "O 2.93 3.27 -2.08", "O 2.23 -4.18 -2.07", "O 0.42 3.51 -1.72", "O 3.23 0.66 -1.19", "O -0.23 1.67 -3.38", "Zr -1.61 0.12 -2.63", "H 3.06 0.10 -0.41", "H -2.66 -2.49 -0.52", "O -1.08 -1.87 -3.15", "O -2.71 1.94 -2.78", "H 4.56 -1.91 -0.33", "O -3.45 -0.45 -2.07", "O -3.19 -3.05 -1.11", "Zr -1.39 3.51 -2.81", "Zr 1.67 5.03 -2.48", "Zr 4.16 -3.58 -2.54", "Zr 4.28 -0.19 -2.84", "Zr 0.72 -5.81 -2.07", "Zr -2.07 -3.87 -2.82"]}, "run_times": ["the ground state of a slab in VASP, in PBEsol and then r²SCAN and then HSE06, with its answer to a field (131 atoms): 3,786 s on 16 vCPUs (Intel Xeon).", "a core hole of a slab in VASP, in PBEsol and then r²SCAN and then HSE06, 7 runs (131 atoms): 2,006 to 2,810 s each on 16 vCPUs (AMD EPYC, Intel Xeon)."]}